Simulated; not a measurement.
{"formula": "Y2Zn16Si", "space_group": "R3m", "property": "optical response and colour of a metal", "method": {"name": "r²SCAN", "program": "dft", "known_error": "In our tests on 21 metals, its reflectance near 633 nm missed the measured one by 4 percentage points in the median, but by 19 to 28 in copper, TiN and AuAl₂, and in an earlier test by 38 in VN."}, "notes": ["The spectrum is that of independent particles, without local fields or spin–orbit coupling. The free electrons' damping isn't calculated, but taken as 0.1 eV. The transitions between bands are smeared by 0.1 eV, and their lifetimes, which would smooth peaks and dips, are left out.", "A reflectance is a flat surface's at normal incidence, and the colour is that of its mirror reflection in daylight. They and ε are means over polarisations. The film is free-standing and has that mean ε, and the sunlight is AM1.5G. The sphere is far smaller than the wavelength, and a value for a range is a mean over photon energy. The dip is the lowest clear local minimum from 390 to 750 nm, and its place is only rough.", "The lowest plasmon is taken as the first energy at which ε₁ rises through zero with an ε₂ under 2, or under 5 if that zero is sharp. The strongest peak of energy loss can lie far higher. Over 8 eV ε₁ often grazes zero, so the plasmon can be many eV wide, and another zero could have counted. Its energy hasn't been tested against measurement."], "values": {"unscreened_plasma_energy_of_free_electrons_eV": 4.25, "least_unscreened_plasma_energy_over_polarisations_eV": 3.98, "polarisation_of_plasmon_and_onset": "along c", "lowest_plasmon_eV": 12.99, "interband_onset_eV": null, "reflectance_percent": {"450 nm": 67, "550 nm": 63, "633 nm": 60, "650 nm": 60}, "permittivity_at_633_nm": {"ε1": 4.6, "ε2": 35}, "dip_in_reflectance": {"wavelength_nm": 720, "reflectance_percent": 58}, "interband_ε2": {"0.5 eV": 74, "0.75 eV": 52, "1 eV": 49, "1.25 eV": 39, "1.5 eV": 32, "2 eV": 35, "3 eV": 23, "5 eV": 5.5}, "colour_CIELAB": {"L*": 84, "a*": -1, "b*": -4, "C*": 4}, "sunlight_absorbed_by_an_opaque_piece_percent": 35, "daylight_through_a_10_nm_film_percent": 11, "width_of_hyperbolic_range_eV": 0.0, "absorption_of_a_small_sphere_in_water_um2_per_um3": {"400 to 700 nm": 8.0, "700 to 1350 nm": 4.0}, "mean_interband_ε2_from_800_to_2500_nm": 46}, "structure": {"cell": {"a": 8.922, "c": 12.81}, "sites": [["Y", "3a", 0, 0, 0], ["Y", "3a", 0, 0, 0.3337], ["Zn", "3a", 0, 0, 0.5753], ["Zn", "9b", 0.1626, 0.8374, 0.1568], ["Zn", "9b", 0.1633, 0.8367, 0.5007], ["Zn", "9b", 0.172, 0.828, 0.845], ["Zn", "18c", 0.0293, 0.3623, 0.334], ["Si", "3a", 0, 0, 0.7695]], "relaxed_in": "r²SCAN", "starting_structure": "a calculated one from the Alexandria database"}, "ground_state": {"method": "r²SCAN", "program": "dft", "energy_above_hull_meV_per_atom": 33, "magnetic_order": "none"}, "notes_on_the_results": {"notes": ["The free electrons' plasma energy is 4.25 eV (4.0 across c and 4.8 along c). The plasmon is given for light polarised along c, where the crystal conducts best. That polarisation's ε₁ first rises through zero at 1.40 eV, but with an ε₂ of 25 that is too damped to count as a plasmon. The lowest zero that is sharp, or has little loss, is the plasmon at 12.99 eV.", "For light polarised along c, the ε₂ of the transitions between bands is already over 1 at 0.3 eV, the lowest energy that is looked at, so no onset is given. A clear window, in which it stays under 1 just above the plasmon, is looked for only where the plasmon lies under 5 eV.", "At 633 nm, depending on the polarisation, it reflects 63% across c and 55% along c, a contrast of 7 points by the unrounded values.", "The absorption of a small sphere of it in water has no strong, clear peak between 0.5 and 5 eV, but rises to 60 μm² per μm³ by 5 eV. The sphere's plasmon needs ε₁ near −3.5 and a small ε₂.", "From 2.04 eV to 2.44 eV, ε₁ is negative for one polarisation and positive for another, and that is the widest of several such stretches. But to count as hyperbolic it has to be larger in size than ε₂ in both, and no such range is 0.05 eV wide. Within that stretch it comes nearest at 2.30 eV, where ε is −6.5 + 36i across c and 6.0 + 34i along c."]}, "run_times": {"this_property": ["r²SCAN single point with independent-particle optics (19 atoms, 200 k-points, 210 bands, k·p interpolation between the k-points): 3.6 min on 4 vCPUs (AMD EPYC)."]}}